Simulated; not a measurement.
{"formula": "K2LiLaBr6", "space_group": "P2_1/c", "property": "effective masses", "method": {"name": "r²SCAN+rVV10 without spin–orbit coupling or phonons, as the bare bands' conductivity masses, averaged over each edge's carriers at 300 K", "program": "The DFT code and BoltzTraP2 26.3.1"}, "notes": ["A carrier's mass is the harmonic mean over directions.", "The distance to the next band is the least at one k-point, among the states within 0.1 eV of the edge.", "A density-of-states mass gives the effective density of states at 300 K, and can lie under the conductivity mass where a band isn't parabolic.", "Values are capped at 50 mₑ. A heavier mass is only rough, and the interpolation's noise can make it far too light.", "Coordinates of k are in the reciprocal axes of the conventional cell.", "The remaining notes are on the crystal's structure and ground state.", "The gap of a halide in r²SCAN+rVV10 is typically 25 to 35% too narrow, by our tests."], "caution": "Some of these results are doubtful; see the notes after them.", "structure": {"cell": {"a": 7.432, "b": 7.95, "c": 12.992, "beta": 123.86}, "sites": [["K", "4e", 0.2165, 0.0837, 0.7465], ["Li", "2a", 0, 0, 0], ["La", "2d", 0.5, 0, 0.5], ["Br", "4e", 0.125, 0.2002, 0.4455], ["Br", "4e", 0.2534, 0.6876, 0.4478], ["Br", "4e", 0.3465, 0.0257, 0.2389]], "relaxed_in": "r²SCAN+rVV10", "starting_structure": "a calculated one from the Alexandria database"}, "values": {"electron_mass_mₑ": "over 50", "electron_masses_by_direction_mₑ": {"at 7° from a": "over 50", "at 7° from the normal to the ab plane": "over 50", "along b": "over 50"}, "electron_density_of_states_mass_mₑ": 39, "effective_density_of_conduction_states_at_300_K_per_cm3": 6.2e+21, "conduction_bottom_at": "Γ", "distance_to_the_next_conduction_band_eV": 0.0, "hole_mass_mₑ": 7.0, "hole_masses_by_direction_mₑ": {"at 14° from the normal to the ab plane": 3.8, "along b": 11, "at 14° from a": 14}, "hole_density_of_states_mass_mₑ": 10, "effective_density_of_valence_states_at_300_K_per_cm3": 8.1e+20, "valence_top_at": "Γ", "distance_to_the_next_valence_band_eV": 0.0}, "ground_state": {"method": "r²SCAN+rVV10", "program": "dft", "energy_above_hull_meV_per_atom": 48, "magnetic_order": "none"}, "notes_on_the_results": {"notes": ["Electrons, whose edge lies at Γ: 960 mₑ at 7° from a, 1100 at 7° from the normal to the ab plane and 1200 along b, with a harmonic mean of 1100. Their density-of-states mass, with all bands and valleys, is 39.4 mₑ. At the edge's own wavevector, the next band lies 0.01 eV higher. Among the states within 0.1 eV of the edge, that vertical distance falls to zero.", "HSE06 puts the conduction bottom at zone-boundary point k = (0.5, 0, 0), so the electrons' masses may differ from these.", "A check of the slopes at some points suggests that the interpolation makes the holes about 10% too heavy."], "on_the_method": {"known_error": "We have no test on bands as narrow as its electrons' and holes', whose masses depend strongly on the functional, and whose real carriers often hop as small polarons."}}, "run_times": {"this_property": ["r²SCAN+rVV10 single point with band energies, 6 runs (20 atoms, 18 k-points): from 8 s (bands at 14 k-points) to 60 s (bands at 320 k-points) on 16 vCPUs (Intel Xeon), summing to 3.2 min.", "r²SCAN+rVV10 single point with band energies (20 atoms, 18 k-points, bands at 2 k-points): 16 s on 4 vCPUs (Intel Xeon).", "BoltzTraP2, band interpolation and Boltzmann transport (20 atoms, 32 bands, 466 irreducible k-points): 27 s on 4 vCPUs (AMD EPYC).", "Together these used 55 vCPU-minutes."]}}